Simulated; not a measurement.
{"formula": "Rb2Ge2S5", "space_group": "C2/c", "property": "orbital make-up of the electronic states", "method": {"name": "r²SCAN+rVV10, with Löwdin's projections of the states", "program": "our DFT code", "known_error": "In our tests on 61 crystals, our DFT code and VASP agreed within 0.05 eV on a centre and 1 point on a share nine times in ten, but another choice of orbitals often changes a share by 10 to 60% of itself, and typically moves a centre by 0.1 eV, or by 0.3 for an early metal's d and 0.7 for a metal's p."}, "notes": ["Our DFT code projects the states on free atoms' orbitals, made orthogonal by Löwdin's method, and our own script averages over energy, so counts and shares are approximate.", "A shell's centre is the mean energy of the middle 80% of its filled states, over all its element's atoms, and its marks are the means around their 10% and 90% points. Its count includes its share of the bonds, so a formally empty shell has one too.", "Energies are from the valence-band top, and states are counted down to −17 eV. A shell may have gaps between its marks, so its centre is a mean and needn't be a level. Weight in a distant band can pull a mark far out, and the centre too.", "The shares of the highest filled and the lowest empty state are means over any states that are degenerate with them. Those within 0.3 eV can differ, since a flatter band nearby can outweigh that state.", "The rest of the states lies in shells that aren't named, such as most elements' outer s, or in no orbital, as between the atoms. At the lowest empty state it is so large that the named shells are a poor description. Most metals' empty p shells aren't projected on, so their neighbours' counts and shares take in part of that weight.", "These states are calculated without spin–orbit coupling, which would split Rb 4p.", "The remaining notes are on the crystal's structure and ground state.", "The gap in r²SCAN+rVV10 is typically 20 to 30% too narrow, by our tests."], "values": {"filled_shells": {"Rb 4p": {"electrons_per_atom": 6.0, "centre_eV": -9.83, "lower_mark_eV": -9.9, "upper_mark_eV": -9.7}, "Ge 4s": {"electrons_per_atom": 1.2, "centre_eV": -9.98, "lower_mark_eV": -14.3, "upper_mark_eV": -6.0}, "Ge 4p": {"electrons_per_atom": 2.2, "centre_eV": null, "lower_mark_eV": null, "upper_mark_eV": -2.2}, "S 3p": {"electrons_per_atom": 4.7, "centre_eV": -1.87, "lower_mark_eV": -5.3, "upper_mark_eV": -0.3}}, "shares_within_0.3_eV_of_the_valence_band_top_percent": {"S 3p": 96, "Ge 4p": 1, "the rest": 3}, "shares_within_0.3_eV_of_the_conduction_band_bottom_percent": {"S 3p": 47, "Ge 4s": 31, "Ge 4p": 5, "the rest": 17}, "shares_of_the_highest_filled_state_percent": {"S 3p": 97, "the rest": 2}, "shares_of_the_lowest_empty_state_percent": {"S 3p": 34, "Ge 4s": 26, "Ge 4p": 1, "the rest": 40}}, "structure": {"cell": {"a": 15.315, "b": 15.375, "c": 9.082, "beta": 106.94}, "sites": [["Rb", "8f", 0.1345, 0.0716, 0.1314], ["Rb", "8f", 0.1555, 0.3646, 0.3801], ["Ge", "8f", 0.0673, 0.2035, 0.6177], ["Ge", "8f", 0.1074, 0.3733, 0.9065], ["S", "4e", 0, 0.542, 0.25], ["S", "4e", 0, 0.8847, 0.25], ["S", "8f", 0.0422, 0.2847, 0.0414], ["S", "8f", 0.1201, 0.1261, 0.4703], ["S", "8f", 0.1753, 0.2876, 0.7691], ["S", "8f", 0.2092, 0.4483, 0.0632]], "relaxed_in": "r²SCAN+rVV10", "starting_structure": "a calculated one from the Materials Project"}, "ground_state": {"method": "r²SCAN+rVV10", "program": "our DFT code", "energy_above_hull_meV_per_atom": 0, "magnetic_order": "none"}, "notes_on_the_results": {"notes": ["Part of Ge 4p lies far down, among the s bands, which pull its lower mark down to −12.8 eV, and can pull its centre too, which comes out at −6.07 eV, so neither is given as a value.", "The highest energy at which Rb 4p holds most of the states is −9.68 eV, and the next band begins 2.05 eV above that."]}, "run_times": {"this_property": ["Our DFT code, r²SCAN+rVV10 single point with density of states (36 atoms, 3×3×3 k-mesh, 252-point k-mesh for the density of states): 2.3 min on 16 vCPUs (AMD EPYC)."]}}